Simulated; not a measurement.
{"formula": "Ca3HgCl8", "space_group": "R-3m", "property": "relaxed structure and formation energy", "method": {"name": "r²SCAN+rVV10", "program": "dft", "known_error": "On layered crystals in our tests, it missed measured formation enthalpies by 0.08 eV per atom and volumes by 1.9% on average. Its competing phases and elements may have used any of our builds. Put on one zero, their energies agreed within 0.13 meV per atom in nine of ten, but about one magnetic run in fifty ended in another state."}, "notes": ["The values with spin–orbit coupling rest on a further run, with no atom moved. All the others leave it out.", "The hull is built from a list of measured and predicted phases of these elements, in the same method. Most of those were relaxed by a learned potential and then loosely by DFT, which in a few left the potential's cell as it was.", "A label such as Cl1 counts that element's sites, in the structure's order.", "The formation energy is relative to fcc Ca, solid Hg and Cl₂ molecules.", "Our list of phases has no other structure of this formula, so none was compared.", "The gap of a halide in r²SCAN+rVV10 is typically 25 to 35% too narrow, by our tests."], "values": {"formation_energy_eV_per_atom": -2.277, "energy_above_hull_meV_per_atom": 40, "cohesive_energy_eV_per_atom": 3.77, "band_gap_eV": 2.77, "gap_is_direct": true, "least_direct_gap_eV": 2.77, "density_g_per_cm3": 3.11, "volume_Å3_per_atom": 26.87, "magnetic_order": "none", "formation_energy_with_spin_orbit_eV_per_atom": -2.274, "band_gap_with_spin_orbit_eV": 2.73, "least_direct_gap_with_spin_orbit_eV": 2.73, "dimensions_of_bonding": 2, "is_polar": false, "nearest_neighbours_Å": {"Hg–Cl": 2.7, "Ca–Cl": 2.72}, "neighbours": {"Ca": "6 Cl (2 at 2.72 and 4 at 2.75 Å) [CaCl₆ octahedron, angles 83 to 97°]", "Hg": "6 Cl at 2.70 Å [HgCl₆ octahedron, angles 85 to 95°]", "Cl1": "3 Ca at 2.72 Å", "Cl2": "1 Hg at 2.70 Å and 2 Ca at 2.75 Å"}, "lowest_mixture_of_other_formulas": [{"formula": "CaCl2", "space_group": "Pbca", "share_of_atoms": 0.75, "formation_energy_eV_per_atom": -2.808, "structure_is_by_analogy": true}, {"formula": "HgCl2", "space_group": "Pnma", "share_of_atoms": 0.25, "formation_energy_eV_per_atom": -0.845, "structure_is_from": "the Materials Project"}], "energy_above_that_mixture_meV_per_atom": 40}, "structure": {"cell": {"a": 8.09, "c": 17.065}, "sites": [["Ca", "9d", 0.5, 0, 0.5], ["Hg", "3b", 0, 0, 0.5], ["Cl", "6c", 0, 0, 0.2482], ["Cl", "18h", 0.1642, 0.8358, 0.5832]], "relaxed_in": "r²SCAN+rVV10", "before_relaxation": {"source": "a calculated one from the Alexandria database", "space_group": "C2/m", "cell": {"a": 13.516, "b": 8.199, "c": 8.017, "beta": 123.43}, "sites": [["Ca", "2a", 0, 0, 0], ["Ca", "4f", 0.25, 0.25, 0.5], ["Hg", "2b", 0, 0.5, 0], ["Cl", "4i", 0.2422, 0, 0.2644], ["Cl", "4i", 0.2584, 0, 0.7413], ["Cl", "8j", 0.0055, 0.2521, 0.236]]}}, "notes_on_the_results": {"notes": ["DFT reaches this structure both by itself and after a learned potential has taken the relaxation's first steps. No distortion of lower symmetry was looked for, except any that an order of spins or orbitals brings, so the crystal may be unstable against one.", "The crystal's relaxation began in space group C2/m with 12 atoms in the primitive cell, and ended within 0.03 Å of the higher symmetry of space group R-3m.", "Through its 6 Cl, Ca shares edges with 4 Ca and 2 Hg. Through its 6 Cl, Hg shares edges with 6 Ca.", "The strongest bonds, judged by their lengths, form layers, and the shortest contact between those is Cl–Cl at 3.68 Å.", "The CaCl₂ in the mixture lies 10 meV per atom below a measured form, which is in space group Pnnm (COD 1011280).", "No moments survive from a start with parallel spins.", "The band gap is direct, at Γ. The valence bands are as high at the zone-boundary point k = (0, 0.5, 1), to within 0.01 eV. Here k is in the reciprocal axes of the conventional cell."]}, "run_times": {"relaxation_and_ground_state": ["The learned potential PET-MAD, first guess at the structure, which DFT may not use (12 atoms): 12 s on 4 vCPUs (AMD EPYC).", "r²SCAN+rVV10 single point, 3 runs (12 atoms, 3×3×3 k-mesh): from 10 s to 23 s (spin-polarised) on 4 vCPUs (Intel Xeon), summing to 47 s.", "r²SCAN+rVV10 relaxation, 3 runs (12 atoms): from 7 s (5×5×5 k-mesh, 2 steps) to 14 s (3×3×3 k-mesh, 8 steps) on 16 vCPUs (Intel Xeon), summing to 29 s.", "r²SCAN+rVV10 relaxation (12 atoms, 16 k-points, 6 steps): 14 s on 4 vCPUs (Intel Xeon).", "r²SCAN+rVV10 single point with band energies (12 atoms, 3×3×3 k-mesh, bands at 43 k-points): 7 s on 16 vCPUs (Intel Xeon).", "r²SCAN+rVV10 single point with band energies (12 atoms, 3×3×3 k-mesh, bands at 19 k-points): 17 s on 4 vCPUs (Intel Xeon).", "r²SCAN+rVV10+SOC single point with band energies (12 atoms, 3×3×3 k-mesh, bands at 7 k-points): 8 s on 16 vCPUs (Intel Xeon).", "Together these used 18 vCPU-minutes."]}}